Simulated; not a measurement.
{"formula": "Y3Ir3Al", "space_group": "Cmcm", "property": "plasma frequency and Fermi velocity", "method": {"name": "r²SCAN", "program": "The DFT code and BoltzTraP2 26.3.1", "known_error": "In our tests on 28 metals, its plasma frequencies missed the measured ones by 13% in the median and were mostly too high, most of all in the magnets Fe and FeSn, at 1.7 and 2.6 times the measured."}, "notes": ["BoltzTraP2 interpolated the bands from 2354 irreducible k-points. The sums over the Fermi surface are at 300 K, without spin–orbit coupling. The plasma frequency is Drude's, unscreened. All electrons are taken to have one mean free path λ, which isn't calculated. Correlations that make electrons heavier are left out."], "values": {"plasma_frequency_eV": 2.9, "rms_fermi_velocity_1e5_m_per_s": 3.53, "resistivity_times_mean_free_path_1e-16_ohm_m2": 22.3, "lowest_plasma_frequency_eV": 2.1, "highest_plasma_frequency_eV": 3.86, "resistivity_times_mean_free_path_along_best_axis_1e-16_ohm_m2": 13.7, "resistivity_times_mean_free_path_along_worst_axis_1e-16_ohm_m2": 39.4}, "structure": {"cell": {"a": 4.09, "b": 10.282, "c": 13.738}, "sites": [["Y", "4c", 0, 0.0137, 0.25], ["Y", "8f", 0, 0.2949, 0.106], ["Ir", "4c", 0, 0.7285, 0.25], ["Ir", "8f", 0, 0.4154, 0.5878], ["Al", "4a", 0, 0, 0]], "relaxed_in": "r²SCAN", "starting_structure": "a calculated one from the Alexandria database"}, "ground_state": {"method": "r²SCAN", "program": "dft", "energy_above_hull_meV_per_atom": 4, "magnetic_order": "none"}, "notes_on_the_results": {"notes": ["The plasma frequency is 3.86 eV along a, 2.43 along c and 2.10 along b, with a root mean square of 2.90. On their own k-mesh, these sums have 0.53 states per eV and atom at the Fermi level.", "The resistivity times λ is 13.7 × 10⁻¹⁶ Ω m² along a, 27.5 along c and 39.4 along b, with a harmonic mean of 22.3."]}, "run_times": {"this_property": ["r²SCAN single point with band energies, 11 runs (14 atoms, 160 k-points): from 11 s (bands at 60 k-points) to 61 s (bands at 949 k-points) on 16 vCPUs (AMD EPYC), summing to 5.6 min.", "BoltzTraP2, band interpolation and Boltzmann transport, 5 runs (14 atoms, 10 bands): from 4 s (60 irreducible k-points) to 44 s (2,354 irreducible k-points) on 4 vCPUs (AMD EPYC), summing to 64 s.", "Together these used 94 vCPU-minutes."]}}